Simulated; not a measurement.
{"formula": "C12H28Cs2MgN12O22", "space_group": "P-1", "property": "Bader charges", "method": {"name": "r²SCAN+rVV10, with Bader's analysis of the density", "program": "our DFT code", "known_error": "In our tests on over 100 crystals, our DFT code's and VASP's mean charges of an element differed by 0.01 e in the median, and by about 0.3 e at most, in perchlorates, where our DFT code's match a calculation with all the electrons."}, "notes": ["Sites are numbered by element in the order of the structure's list, and are given only where an element's atoms differ by 0.05 e or more.", "A Bader charge is not an oxidation state: in a salt it's usually smaller, and in an alloy it also counts how the atoms share the space.", "Our own script averages the atoms' charges, and gives any maximum of the density on a bond between two like atoms of a non-metal or metalloid to those atoms.", "The remaining notes are on the crystal's structure and ground state.", "The gap in r²SCAN+rVV10 is typically 20 to 30% too narrow, by our tests."], "values": {"mean_charges_e": {"Cs": 0.92, "Mg": 1.78, "C": 1.97, "O": -1.28, "N": -1.34, "H": 0.6}, "charges_of_unlike_sites_e": {"C1": 2.02, "C2": 1.94, "C3": 1.94, "C4": 2.03, "C5": 1.95, "C6": 1.95, "O1": -1.33, "O2": -1.3, "O3": -1.25, "O4": -1.26, "O5": -1.27, "O6": -1.27, "O7": -1.25, "O8": -1.33, "O9": -1.26, "O10": -1.27, "O11": -1.27, "H1": 0.64, "H2": 0.64, "H3": 0.61, "H4": 0.65, "H5": 0.61, "H6": 0.54, "H7": 0.61, "H8": 0.54, "H9": 0.62, "H10": 0.54, "H11": 0.53, "H12": 0.63, "H13": 0.62, "H14": 0.64}, "mean_basin_volumes_Å3": {"Cs": 34.8, "Mg": 4.6, "C": 4.1, "O": 17.7, "N": 13.8, "H": 1.9}}, "structure": {"cell": {"a": 6.524, "b": 11.537, "c": 11.722, "alpha": 113.57, "beta": 102.69, "gamma": 103.17}, "sites": [["Cs", "2i", 0.1657, 0.9484, 0.3321], ["Mg", "1a", 0, 0, 0], ["C", "2i", 0.236, 0.4773, 0.8578], ["C", "2i", 0.2393, 0.4775, 0.4511], ["C", "2i", 0.2448, 0.4776, 0.2545], ["C", "2i", 0.3319, 0.6909, 0.4474], ["C", "2i", 0.338, 0.6878, 0.8488], ["C", "2i", 0.3533, 0.6941, 0.052], ["O", "2i", 0.0155, 0.1291, 0.1882], ["O", "2i", 0.141, 0.1603, 0.971], ["O", "2i", 0.1593, 0.1933, 0.5518], ["O", "2i", 0.1813, 0.3538, 0.8069], ["O", "2i", 0.2176, 0.4199, 0.1332], ["O", "2i", 0.2109, 0.4204, 0.5198], ["O", "2i", 0.2728, 0.9846, 0.714], ["O", "2i", 0.3139, 0.0023, 0.0831], ["O", "2i", 0.3646, 0.7438, 0.7792], ["O", "2i", 0.3928, 0.7565, 0.1738], ["O", "2i", 0.3754, 0.8139, 0.5002], ["N", "2i", 0.2112, 0.4089, 0.3217], ["N", "2i", 0.2601, 0.548, 0.7888], ["N", "2i", 0.2771, 0.555, 0.9895], ["N", "2i", 0.301, 0.6167, 0.5118], ["N", "2i", 0.3084, 0.6167, 0.3177], ["N", "2i", 0.3867, 0.7595, 0.9809], ["H", "2i", 0.0846, 0.2291, 0.237], ["H", "2i", 0.1058, 0.8976, 0.7811], ["H", "2i", 0.1603, 0.2542, 0.5136], ["H", "2i", 0.1566, 0.2527, 0.033], ["H", "2i", 0.1902, 0.2528, 0.6451], ["H", "2i", 0.2375, 0.497, 0.689], ["H", "2i", 0.2921, 0.1678, 0.9688], ["H", "2i", 0.2559, 0.5053, 0.0451], ["H", "2i", 0.2982, 0.921, 0.6386], ["H", "2i", 0.3206, 0.6661, 0.6111], ["H", "2i", 0.3396, 0.6683, 0.2652], ["H", "2i", 0.3618, 0.9241, 0.048], ["H", "2i", 0.3962, 0.0704, 0.7525], ["H", "2i", 0.4471, 0.0847, 0.1348]], "relaxed_in": "r²SCAN+rVV10", "starting_structure": "a measured one from the Crystallography Open Database"}, "ground_state": {"method": "r²SCAN+rVV10", "program": "our DFT code", "energy_above_hull_meV_per_atom": 19, "magnetic_order": "none"}, "run_times": {"this_property": ["Our DFT code, r²SCAN+rVV10 single point with Bader charges (77 atoms, 60 k-points): 51 s on 16 vCPUs (AMD EPYC)."]}}